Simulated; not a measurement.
{"formula": "CsCuSc2S4", "space_group": "Cmcm", "property": "refractive index and optical absorption", "method": {"name": "r²SCAN by independent particles, moved to HSE06's gap, without excitons, local fields, phonons or spin–orbit coupling", "program": "dft", "known_error": "In our tests on 54 crystals with direct gaps over 1.2 eV, it missed the refractive index measured below the gap by 3% on average, while Abbe numbers were about a quarter too high, and absorption near the edge was often only half the measured."}, "notes": ["The onsets share the error of HSE06's gap. In our tests on 80 compounds of Cu or Ag, HSE06 missed the measured gap by 0.35 eV on average, and was usually too narrow.", "Coordinates of k are in the reciprocal axes of the conventional cell.", "The remaining notes are on the crystal's structure and ground state.", "r²SCAN puts Cu's and Ag's filled d levels too high, so such a compound's gap is typically 0.6 to 1.1 eV too narrow, and can close."], "caution": "Some of these results are doubtful; see the notes after them.", "values": {"refractive_index_at_long_wavelengths": 2.58, "electronic_permittivity": 6.65, "refractive_index_at_589_nm": 2.88, "refractive_index_at_589_nm_by_polarisation": {"along a": 2.92, "along b": 2.65, "along c": 3.05}, "birefringence_at_long_wavelengths": 0.196, "birefringence_at_589_nm": 0.393, "abbe_number": null, "onset_of_direct_absorption_at_1_per_μm_eV": 1.96, "onset_above_band_gap_eV": 0.12, "onset_of_direct_absorption_at_10_per_μm_eV": 2.83, "direct_absorption_at_589_nm_per_μm": 1.9, "efficiency_of_an_ideal_solar_cell_0.5_μm_thick_by_direct_absorption_percent": 20.0}, "structure": {"cell": {"a": 3.836, "b": 13.662, "c": 13.352}, "sites": [["Cs", "4c", 0, 0.1087, 0.25], ["Cu", "4c", 0, 0.8296, 0.25], ["Sc", "8f", 0, 0.3675, 0.0632], ["S", "4a", 0, 0, 0], ["S", "4c", 0, 0.4184, 0.25], ["S", "8f", 0, 0.2509, 0.5995]], "relaxed_in": "r²SCAN", "starting_structure": "a calculated one, made by putting other elements into a structure from the Materials Project or the Crystallography Open Database and relaxing it with the learned potential PET-OMat"}, "ground_state": {"method": "r²SCAN", "program": "dft", "energy_above_hull_meV_per_atom": 66, "magnetic_order": "none"}, "notes_on_the_results": {"notes": ["Every transition is moved up by 0.75 eV, which makes the least direct gap 1.89 eV, as in HSE06. The band gap in HSE06 is 1.84 eV, and without phonons nothing is absorbed between the two.", "The transition across r²SCAN's least direct gap, at the zone-boundary point k = (0, 1, 0), is forbidden or nearly so: its Kane energy 2|p|²/m is under 0.01 eV. The first transition at that point whose mean Kane energy is 1 eV or more lies 1.87 eV higher.", "Some polarisation reaches 1 per μm at 1.94 eV, and at 2.66 eV all of them do, a spread of 0.72 eV. By axis, it is first reached at 1.94 eV along a, 1.94 eV along b and 2.50 eV along c.", "Up to 9 eV, the mean ε₂, smoothed by 0.1 eV, has peaks of 7.5 at 3.4 eV, 7.3 at 4.2 eV and 6.2 at 7.8 eV.", "Light of 589 nm lies above the direct gap, so the index there is the real part of a complex one, which we haven't tested and which can change fast with the wavelength. The mean index rises by 0.2438 from 656 to 486 nm, for an Abbe number of 7.7, which doesn't count, since the crystal absorbs at or near those wavelengths.", "Sunlight (AM1.5G) offers 18.4 mA/cm² above the band gap of 1.84 eV, of which a film 500 nm thick on a mirror, with no reflection at its front, absorbs 14.1. With only the radiative loss of a perfect absorber with that gap, a film's efficiency would be 20.0%."]}, "run_times": {"this_property": ["HSE06 single point with band energies (16 atoms, 40 k-points, bands at 5 k-points): 37 s on 16 vCPUs (Intel Xeon).", "r²SCAN single point with independent-particle optics (16 atoms, 80 k-points, 40-point k-mesh for the optics, 160 bands, k·p interpolation between the k-points): 2.1 min on 4 vCPUs (Intel Xeon).", "r²SCAN single point with independent-particle optics (16 atoms, 80 k-points, 1 k-point for the optics, 44 empty bands): 44 s on 4 vCPUs (Intel Xeon).", "Together these used 21 vCPU-minutes."]}}